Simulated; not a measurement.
{"formula": "CeHgSbO", "space_group": "P4/nmm", "property": "magnetic ground state among collinear orders", "method": {"name": "r²SCAN", "program": "dft", "known_error": "On compounds of Ce, Yb and the actinides in our tests, it told rightly whether a magnet has a net moment or is an antiferromagnet in 29 of 41, and gave moments to 30 of 43 that have no magnetic order. Its competing phases and elements may have used any of our builds. Put on one zero, their energies agreed within 0.13 meV per atom in nine of ten, but about one magnetic run in fifty ended in another state."}, "notes": ["The moments are spins alone, and a site's is that within a sphere whose radius is about 0.4 of its atom's shortest bond.", "The values with spin–orbit coupling rest on a further run, with no atom moved and the spins started along c. All the others leave it out. A small change in Ce's spin doesn't show that the coupling matters little.", "r²SCAN leaves the 4f electron of trivalent Ce at the Fermi level, which can make an insulator a metal. A partly filled 4f shell has several states in r²SCAN, and a calculation can end in one that is up to 0.1 eV per atom above the lowest.", "Beside the open 4f shell of trivalent Ce, Eu or Yb, the gap in r²SCAN usually opens at the 4f levels, and was 4 to 8 times too narrow in our tests on five oxides.", "The moment on Ce is the spin alone, without the orbital moment, which opposes the spin and is usually larger."], "caution": "Some of these results are doubtful; see the notes after them.", "structure": {"origin_choice": 2, "cell": {"a": 4.32, "c": 9.779}, "sites": [["Ce", "2c", 0.25, 0.25, 0.3893], ["Hg", "2a", 0.75, 0.25, 0], ["Sb", "2c", 0.25, 0.25, 0.7967], ["O", "2b", 0.75, 0.25, 0.5]], "relaxed_in": "r²SCAN", "starting_structure": "a guess, made by putting other elements into a known structure and scaling its cell"}, "values": {"magnetic_order": "ferromagnetic", "kind_of_order_is_decided_in_this_method": false, "net_moment_μB_per_formula_unit": 1.0, "magnetisation_T": 0.13, "site_moments_μB": {"Ce": 0.93}, "with_spin_orbit": {"sizes_of_spin_moments_μB": {"Ce": 0.92}, "net_spin_moment_μB_per_formula_unit": 0.99}, "without_it_on_the_same_k_points": {"sizes_of_spin_moments_μB": {"Ce": 0.93}, "net_spin_moment_μB_per_formula_unit": 1.0}, "list_of_orders_from_another_structure_or_filling": [{"order": "spins opposed in 1/4 of the Ce–Ce pairs at 3.75 Å, half at 4.29 Å and 1/4 at 8.21 Å", "energy_meV_per_magnetic_atom": -23}, {"order": "spins opposed in half of the Ce–Ce pairs at 3.75 Å, half at 4.29 Å and half at 8.21 Å", "energy_meV_per_magnetic_atom": -22}, {"order": "parallel spins", "energy_meV_per_magnetic_atom": 0}, {"order": "spins opposed in half of the Ce–Ce pairs at 3.75 Å, all at 4.29 Å and half at 8.21 Å", "energy_meV_per_magnetic_atom": 23}, {"order": "spins opposed in all of the Ce–Ce pairs at 3.75 Å, none at 4.29 Å and all at 8.21 Å", "energy_meV_per_magnetic_atom": 52}]}, "ground_state": {"method": "r²SCAN", "program": "dft", "energy_above_hull_meV_per_atom": 133}, "notes_on_the_results": {"notes": ["Opposed spins lay about as low or lower in the rougher runs, and that order may not have been relaxed in the structure by which parallel spins then gained, so the kind of order isn't decided.", "By their coarse meshes of k-points, the list's energies can be several meV off.", "This is the lowest state found from eight collinear starts. The list's distances and energies, per Ce, are from rougher runs with fewer k-points, on the structure to which parallel spins first relaxed. With the two compared states relaxed and with the full k-points, the best other state (spins opposed in half of the pairs at 3.75 Å, half at 4.29 Å and half at 8.21 Å) lies 1.0 meV per Ce higher. The list leaves out further states, from +44 up.", "Parallel spins gain 75 meV per Ce by a distortion that changes the crystal's symmetry, to which an opposed order led, and the comparison allows for that. Much of that gain may come from another filling of the f orbitals, and not from the atoms' moves.", "A distortion to a lower symmetry strains the crystal by up to 1.6% and shifts atoms by up to 0.06 Å, which is averaged out in the structure that is given. Before that averaging, Ce has 4 O (1 at 2.38 and 3 at 2.43 Å).", "The list is from before parallel spins gained 75 meV per Ce, so its differences hold much of that gain, and aren't couplings of the spins."]}}